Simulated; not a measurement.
{"formula": "BeZnGe2As4", "space_group": "I-42m", "property": "Pockels effect", "method": {"name": "r²SCAN perturbation theory for χ⁽²⁾, the Raman tensors, the Born charges and the vibrations at Γ, in a clamped cell at 0 K and at low optical frequency", "program": "The DFT code, with our own scripts for combining those by Veithen, Gonze and Ghosez's formula", "known_error": "The error of these figures isn't known, since our tests against measurement counted no such run."}, "caution": "The crystal's structure or ground state is in some doubt; see the notes after the results.", "values": {"largest_r_pm_per_V": null, "largest_n3r_pm_per_V": null, "largest_n3r_over_the_permittivity_along_the_field_pm_per_V": null}, "structure": {"cell": {"a": 5.536, "c": 10.987}, "sites": [["Be", "2a", 0, 0, 0], ["Zn", "2b", 0, 0, 0.5], ["Ge", "4d", 0, 0.5, 0.25], ["As", "8i", 0.2367, 0.2367, 0.1157]], "relaxed_in": "r²SCAN", "starting_structure": "a calculated one from the Alexandria database"}, "ground_state": {"method": "r²SCAN", "program": "dft", "energy_above_hull_meV_per_atom": 15, "magnetic_order": "none"}, "notes_on_the_results": {"notes": ["This run failed a check, so its figures are only in these notes, as calculated, and aren't given as values. In r²SCAN the gap is only 0.09 eV, under our limit of 0.3 eV, below which a response of third order may be far off. In r²SCAN the least direct gap is only 0.35 eV, under our limit of 0.7 eV, below which a response of third order depends strongly on the gap, and may not be converged. In r²SCAN the gap is only 0.09 eV, under our limit of 0.1 eV, below which the response to a field may not be converged.", "The electrons' response keeps r²SCAN's own gap, which is about 0.1 eV on its k-mesh, though a mesh can miss the band edges. The cell is clamped, as above its acoustic resonances, so the part that a piezoelectric strain adds is left out.", "r in pm/V, with its electrons' and its ions' parts in brackets, and x, y and z along a, b and c: r₄₁ = −4.10 (−5.81, +1.72), r₆₃ = −3.92 (−5.77, +1.86), and symmetry gives the rest.", "The largest coefficient for any polarisation of the light and direction of the field is 4.67 pm/V, for light polarised at θ = 54° from z and φ = 45° from x, and a field at θ = 57° from z and φ = 45° from x. The clamped permittivity along that field is 14.9.", "Of that coefficient, taken as positive, the electrons give +6.70 pm/V and the ions −2.03. The ions' largest parts come from the vibrations at 258 cm⁻¹ (−1.39 pm/V, with its kinetic energy 49% on As and 47% on Ge), 291 cm⁻¹ (−0.27 pm/V, with 68% on Ge and 32% on As) and 490 cm⁻¹ (−0.26 pm/V, with 93% on Be).", "The electrons' refractive index n at low frequency is 3.697 for light polarised across c and 3.684 along it. A field E changes the refractive index n by −n³rE/2.", "The product n³r reaches 235 pm/V, for about the same light and field as r.", "The ratio of n³r to the clamped permittivity along the field reaches 15.8 pm/V, for about the same light and field as r.", "The remaining notes are on the crystal's structure and ground state.", "In r²SCAN, a gap as narrow as this crystal's is often half the real one, or less."]}, "run_times": {"this_property": ["r²SCAN DFPT Raman tensors and χ⁽²⁾ with their ground state (8 atoms, 4×4×4 k-mesh, 8×8×8 k-mesh for the density and further k-points of its own for the field's response): 12 min on 16 vCPUs (AMD EPYC).", "r²SCAN DFPT Γ-point phonons, permittivity and Born charges with their ground state (8 atoms, 245 k-points, further k-points of its own for the field's response): 76 s on 16 vCPUs (AMD EPYC).", "Together these used 3.6 vCPU-hours."]}}